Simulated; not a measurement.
{"material": "amorphous SiO₂/largely crystalline HfO₂ with an oxide layer of 50% Mg and 50% Sr", "family": "dipole layers between amorphous silica and largely crystalline hafnia", "design": {"dopant": "Mg", "codopant": "Sr", "share": 50}, "added_cations_1e14_per_cm2": {"Mg": 3.63, "Sr": 3.63}, "method": "Learned potentials made this structure. NEP89 quenched the two films, and PET-MAD relaxed them, and then, with every mass set to 25 u, melted the middle of the stack at 5000 K, held it at 3200 K for 4.5 ps, cooled it to 1400 K in 9 ps and then to 100 K, and relaxed it. r²SCAN at 500 eV (PAW, Γ point, dipole correction) then relaxed it for up to 12 steps, towards 0.12 eV/Å. Atoms tagged 0 stayed where the potentials put them, and those tagged 2 moved as one body. The undoped stacks' and crystalline oxides' values were calculated beforehand in the DFT code, with the same PAW files. A threshold shift is the vacuum step of a blank, which is the same stack with a layer of HfO₂, less this stack's.", "check_against_measurements": "This method missed its check: for six elements, differences between mean shifts were 0.32 V off, where 0.25 was allowed and predicting no change gives 0.44. That supports a large change's direction, and not its size. The other quantities are unchecked. Measured with Sr alone, in other stacks: the most negative of five caps of unknown dose (Kirsch et al., Applied Physics Letters, 2008), whose shifts were 0.25 to 0.6 V in size (Sivasubramani et al., VLSI Symposium 2007).", "limits": "There is no silicon channel, gate metal or fixed charge, and the layer was put at the interface by hand. The potentials have no explicit long-range electrostatics. PET-MAD's energies favour large dipoles more than r²SCAN's do, so it probably exaggerates differences between layers. The slab's free faces can set its gap. The melt's height is fixed by an assumed volume for each oxide, which the added thickness mostly repeats.", "note": "This is one small glass. Its step scatters from glass to glass by 0.6 to 1.2 V, depending on the layer, so only the mean of many is a prediction. A state's shares are as the DFT code divides it among the atoms, and another division would give other shares.", "zero_of_the_shifts": "The blank only adds HfO₂ to HfO₂, which should shift nothing, yet its vacuum step lies 0.26 ± 0.05 V from that of the stack with no layer, for an unknown cause. So the zero of these shifts is unsure by about that much, and those from the blank were mostly more negative than the measured ones.", "threshold_shift_of_all_cells_V": {"mean": -0.717, "standard_error": 0.08, "cells": 128, "mean_from_the_stack_with_no_layer": -0.452}, "r2SCAN": {"vacuum_step_hafnia_less_silica_eV": -0.69, "slab_gap_eV": 4.193, "highest_filled_state_shares": {"O": 0.94, "Si": 0.01, "Hf": 0.02, "Sr": 0.02, "Mg": 0.02}, "lowest_empty_state_shares": {"O": 0.41, "Si": 0.0, "Hf": 0.58, "Sr": 0.01, "Mg": 0.0}, "threshold_shift_V": -0.539, "largest_force_left_eV_per_angstrom": 1.321, "dopants": {"Mg": {"effective_coordination_number": 4.17, "oxygen_bond_angstrom": 2.03, "share_of_its_oxygens_on_Si": 0.46, "share_of_its_oxygens_on_Hf": 0.46}, "Sr": {"effective_coordination_number": 5.27, "oxygen_bond_angstrom": 2.573, "share_of_its_oxygens_on_Si": 0.39, "share_of_its_oxygens_on_Hf": 0.56}}, "Si_O_Si_bridges": 45, "oxygens_on_one_Si": 6, "O_O_bonds": 0}, "structure_from_the_learned_potentials": {"cell_angstrom": [10.5, 10.5, 29.0], "elements": "O Si O O Si Si O O O O O Si O Si O Si O O Si O O O O Si Si O Si O Si O Si O O O Si Si O O Si O O O Si O Si O Si Si Si O O O Si Si O O O Si O O O O O O O Si O O O O O O O O O Hf Hf O O O O O O O O Hf O O O O O O O Hf O O O O O O Hf Hf O O O O Hf O Hf Hf O O O Hf Hf O O O O Hf O O O Hf O Hf O O O Hf Hf Hf O Hf O Hf O Hf Hf Hf Hf O O Hf O O Sr Mg O Mg Sr Mg Sr O Mg O O O O Sr", "tags": "1000001100100110001011011011110010101011100100010011000011100010000010102122111222221221122212122111122111111221111212211121222222222211112211111111111111111111", "positions_angstrom": [[8.33, 9.499, 9.81], [5.124, 1.172, 6.421], [5.323, 3.706, 8.759], [8.865, 1.651, 6.124], [7.66, 2.62, 6.643], [10.136, 1.412, 7.094], [10.29, 0.677, 13.341], [3.788, 1.206, 10.195], [8.237, 4.099, 6.39], [4.528, 6.225, 8.765], [10.358, 7.433, 13.112], [8.641, 9.618, 8.251], [7.549, 8.554, 5.399], [3.94, 2.03, 13.269], [5.48, 1.7, 12.926], [0.167, 6.698, 8.785], [8.772, 8.165, 7.549], [3.753, 8.69, 9.226], [3.122, 10.225, 9.644], [9.89, 0.076, 7.972], [10.124, 4.044, 10.387], [3.231, 0.564, 13.231], [0.75, 8.021, 7.989], [9.471, 7.092, 11.845], [2.973, 9.516, 12.53], [2.434, 0.303, 8.285], [7.191, 8.822, 10.757], [8.094, 7.979, 11.789], [2.951, 2.585, 10.555], [3.256, 4.153, 10.057], [5.025, 7.752, 8.809], [9.002, 6.321, 5.58], [6.355, 1.944, 10.488], [10.246, 2.674, 8.123], [9.4, 1.52, 12.347], [6.013, 2.256, 8.956], [1.863, 9.177, 13.627], [3.163, 4.462, 7.362], [10.437, 2.597, 9.769], [0.98, 4.691, 12.598], [6.229, 9.978, 11.381], [3.552, 1.296, 6.041], [1.809, 5.321, 7.059], [4.042, 8.374, 12.403], [9.44, 5.14, 6.609], [1.423, 5.681, 8.612], [2.34, 0.419, 6.675], [10.034, 4.357, 12.005], [8.935, 7.883, 5.94], [7.305, 10.165, 7.526], [2.324, 9.828, 11.005], [9.392, 3.093, 12.78], [4.047, 4.688, 8.754], [1.264, 8.144, 6.44], [5.156, 1.198, 8.059], [0.493, 4.634, 6.339], [6.216, 7.853, 9.894], [6.462, 1.03, 11.819], [9.672, 1.502, 10.705], [9.471, 5.82, 8.086], [0.996, 1.225, 6.269], [10.416, 8.448, 5.536], [8.948, 5.562, 12.06], [2.024, 6.709, 6.193], [6.22, 2.295, 5.931], [6.49, 9.203, 6.478], [7.465, 2.416, 8.247], [5.609, 8.139, 7.334], [10.337, 7.089, 10.354], [2.268, 9.375, 6.152], [1.494, 2.262, 10.03], [5.518, 10.246, 5.743], [4.287, 4.984, 23.551], [2.859, 5.006, 19.505], [6.771, 10.232, 21.783], [8.246, 3.233, 23.17], [9.411, 6.818, 19.506], [5.498, 6.954, 17.929], [2.789, 6.802, 17.59], [1.521, 3.229, 21.784], [4.289, 8.481, 23.547], [6.768, 3.234, 21.788], [9.493, 3.241, 21.583], [4.289, 1.482, 23.548], [0.279, 3.193, 17.998], [5.656, 4.984, 22.078], [4.246, 10.235, 21.591], [5.333, 2.97, 17.912], [3.196, 2.885, 12.111], [1.521, 6.729, 21.787], [1.847, 1.477, 23.598], [9.541, 1.485, 23.536], [8.095, 6.063, 18.174], [0.408, 4.98, 22.069], [0.596, 8.329, 16.06], [7.101, 8.484, 23.599], [1.846, 4.977, 23.599], [0.18, 1.448, 19.896], [5.37, 8.522, 19.937], [5.382, 1.483, 20.009], [1.473, 1.414, 17.818], [0.411, 8.479, 22.067], [4.242, 6.735, 21.592], [5.444, 4.953, 19.791], [7.825, 3.353, 18.258], [10.325, 4.951, 19.937], [6.731, 1.525, 18.53], [1.125, 1.235, 15.933], [6.752, 8.656, 18.019], [0.411, 1.479, 22.066], [7.102, 1.482, 23.598], [5.494, 10.309, 17.985], [8.012, 0.089, 17.813], [9.328, 10.272, 19.472], [3.921, 3.233, 19.427], [1.847, 8.481, 23.598], [2.703, 10.124, 17.738], [6.77, 6.732, 21.788], [1.524, 10.23, 21.781], [1.446, 4.956, 17.812], [5.61, 4.916, 16.186], [7.596, 8.301, 16.292], [9.54, 4.985, 23.544], [9.462, 3.097, 19.49], [9.541, 8.481, 23.539], [8.247, 6.731, 23.171], [4.241, 3.238, 21.593], [9.494, 6.734, 21.582], [7.099, 4.982, 23.601], [2.992, 3.228, 23.177], [8.247, 10.231, 23.168], [5.658, 1.482, 22.076], [9.497, 10.233, 21.582], [2.993, 10.229, 23.174], [0.166, 8.506, 19.876], [6.439, 4.944, 17.987], [2.9, 1.505, 19.46], [4.009, 6.813, 19.378], [2.993, 6.729, 23.177], [5.659, 8.483, 22.076], [3.989, 10.177, 19.403], [8.166, 8.511, 19.441], [8.154, 1.458, 19.941], [1.416, 8.489, 17.952], [2.791, 6.233, 14.117], [2.846, 8.443, 19.606], [9.417, 10.146, 15.761], [4.342, 3.415, 16.266], [3.593, 2.888, 14.575], [1.908, 4.508, 14.332], [9.308, 6.508, 15.937], [1.319, 7.546, 14.414], [4.495, 6.975, 15.573], [2.809, 3.318, 17.531], [1.457, 0.478, 14.242], [0.935, 5.068, 15.926], [0.225, 6.676, 18.045], [7.879, 1.003, 12.552], [0.141, 10.247, 17.957], [2.647, 6.391, 11.749]]}, "structure_after_r2SCAN": {"cell_angstrom": [10.5, 10.5, 29.0], "elements": "O Si O O Si Si O O O O O Si O Si O Si O O Si O O O O Si Si O Si O Si O Si O O O Si Si O O Si O O O Si O Si O Si Si Si O O O Si Si O O O Si O O O O O O O Si O O O O O O O O O Hf Hf O O O O O O O O Hf O O O O O O O Hf O O O O O O Hf Hf O O O O Hf O Hf Hf O O O Hf Hf O O O O Hf O O O Hf O Hf O O O Hf Hf Hf O Hf O Hf O Hf Hf Hf Hf O O Hf O O Sr Mg O Mg Sr Mg Sr O Mg O O O O Sr", "tags": "1000001100100110001011011011110010101011100100010011000011100010000010102122111222221221122212122111122111111221111212211121222222222211112211111111111111111111", "positions_angstrom": [[8.344, 9.467, 9.808], [5.124, 1.172, 6.421], [5.323, 3.706, 8.759], [8.865, 1.651, 6.124], [7.66, 2.62, 6.643], [10.136, 1.412, 7.094], [10.137, 0.404, 13.0], [3.75, 1.126, 10.197], [8.237, 4.099, 6.39], [4.528, 6.225, 8.765], [10.342, 7.366, 12.997], [8.641, 9.618, 8.251], [7.549, 8.554, 5.399], [3.705, 1.93, 13.256], [5.256, 1.575, 12.866], [0.167, 6.698, 8.785], [8.772, 8.165, 7.549], [3.753, 8.69, 9.226], [3.083, 10.183, 9.646], [9.89, 0.076, 7.972], [10.036, 4.026, 10.318], [3.039, 0.429, 13.261], [0.75, 8.021, 7.989], [9.391, 7.036, 11.788], [2.948, 9.459, 12.492], [2.434, 0.303, 8.285], [7.174, 8.818, 10.732], [8.04, 7.968, 11.799], [2.869, 2.502, 10.502], [3.215, 4.038, 9.985], [5.025, 7.752, 8.809], [9.002, 6.321, 5.58], [6.312, 1.948, 10.491], [10.246, 2.674, 8.123], [9.265, 1.421, 12.163], [6.013, 2.256, 8.956], [1.984, 8.836, 13.609], [3.163, 4.462, 7.362], [10.376, 2.572, 9.736], [0.822, 4.655, 12.521], [6.204, 9.973, 11.305], [3.552, 1.296, 6.041], [1.809, 5.321, 7.059], [4.167, 8.46, 12.336], [9.44, 5.14, 6.609], [1.423, 5.681, 8.612], [2.34, 0.419, 6.675], [9.889, 4.307, 11.929], [8.935, 7.883, 5.94], [7.305, 10.165, 7.526], [2.258, 9.732, 10.99], [9.321, 2.978, 12.643], [4.047, 4.688, 8.754], [1.264, 8.144, 6.44], [5.156, 1.198, 8.059], [0.493, 4.634, 6.339], [6.238, 7.836, 9.86], [6.321, 1.01, 11.806], [9.459, 1.475, 10.526], [9.471, 5.82, 8.086], [0.996, 1.225, 6.269], [10.416, 8.448, 5.536], [8.809, 5.526, 11.979], [2.024, 6.709, 6.193], [6.22, 2.295, 5.931], [6.49, 9.203, 6.478], [7.465, 2.416, 8.247], [5.609, 8.139, 7.334], [10.288, 7.068, 10.332], [2.268, 9.375, 6.152], [1.4, 2.15, 10.023], [5.518, 10.246, 5.743], [3.555, 5.618, 22.912], [2.131, 5.655, 18.992], [6.04, 10.867, 21.144], [7.515, 3.868, 22.531], [8.742, 7.487, 18.888], [4.86, 7.547, 17.314], [2.082, 7.449, 17.042], [0.79, 3.864, 21.145], [3.557, 9.116, 22.908], [6.037, 3.868, 21.148], [8.762, 3.876, 20.944], [3.558, 2.117, 22.908], [-0.326, 3.773, 17.375], [4.925, 5.618, 21.438], [3.515, 10.869, 20.951], [4.716, 3.687, 17.331], [2.976, 2.749, 12.065], [0.79, 7.364, 21.147], [1.115, 2.112, 22.958], [8.81, 2.119, 22.897], [7.479, 6.723, 17.575], [-0.324, 5.615, 21.43], [0.062, 9.034, 15.478], [6.369, 9.118, 22.959], [1.114, 5.612, 22.96], [-0.515, 2.053, 19.286], [4.681, 9.158, 19.277], [4.679, 2.11, 19.36], [0.8, 1.982, 17.13], [-0.321, 9.113, 21.428], [3.511, 7.37, 20.953], [4.74, 5.607, 19.204], [7.215, 3.98, 17.665], [9.704, 5.586, 19.232], [6.045, 2.174, 17.908], [0.65, 1.766, 15.257], [6.038, 9.296, 17.425], [-0.32, 2.114, 21.427], [6.37, 2.116, 22.958], [4.803, 10.938, 17.348], [7.308, 0.691, 17.188], [8.63, 10.913, 18.842], [3.251, 3.924, 18.778], [1.115, 9.115, 22.959], [2.043, 10.703, 17.113], [6.039, 7.367, 21.149], [0.792, 10.865, 21.142], [0.758, 5.612, 17.371], [5.467, 5.529, 15.525], [6.805, 8.901, 15.616], [8.808, 5.62, 22.904], [8.826, 3.7, 18.856], [8.81, 9.116, 22.899], [7.516, 7.366, 22.532], [3.51, 3.873, 20.953], [8.762, 7.368, 20.943], [6.368, 5.617, 22.962], [2.26, 3.863, 22.537], [7.516, 10.866, 22.529], [4.927, 2.117, 21.437], [8.766, 10.868, 20.943], [2.262, 10.863, 22.535], [-0.532, 9.172, 19.259], [5.881, 5.594, 17.424], [2.234, 2.193, 18.702], [3.339, 7.444, 18.753], [2.262, 7.363, 22.537], [4.928, 9.118, 21.436], [3.312, 10.831, 18.772], [7.48, 9.143, 18.791], [7.459, 2.08, 19.304], [0.76, 9.114, 17.461], [2.684, 5.985, 14.166], [2.16, 9.104, 19.052], [8.641, 10.74, 15.132], [3.912, 4.301, 15.678], [3.422, 2.84, 14.511], [1.455, 4.409, 14.361], [8.649, 7.131, 15.301], [1.148, 7.326, 14.582], [4.483, 7.55, 14.725], [2.236, 4.223, 16.826], [1.105, 0.044, 14.237], [0.208, 5.721, 15.434], [-0.481, 7.388, 17.405], [7.722, 1.045, 12.584], [-0.555, 10.891, 17.314], [2.266, 6.48, 11.898]]}, "run_times": ["melt and quench of 2 cells with the learned potential PET-MAD, 64 runs (160 atoms): 1,977 to 6,755 s each on 4 vCPUs (AMD EPYC, Intel Xeon).", "r²SCAN relaxation, 128 runs (160 atoms): 87 to 1,146 s each on 16 vCPUs (AMD EPYC, Intel Xeon).", "HSE06 single point, 4 runs (160 atoms): 406 to 487 s each on 16 vCPUs (AMD EPYC)."]}